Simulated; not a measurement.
{"series": "CH2CCHCH* → CH2CCHC* + H*, on the clean faces of conductors", "what_changes": "the face", "about": "These values are gathered from the members' own records, and the series may have further members that aren't given here. A pair of members is compared in the methods that have both. The methods disagree on it if two put it in opposite orders, each by more than any stated margin, and it's otherwise too close to tell if one is within that margin. Signs are counted likewise. A percentage is null where the mean size is within the margin. Agreement between methods doesn't show that they're right.", "quantities": [{"quantity": "the reaction's energy, in eV", "methods_and_checks": ["Plane-wave PAW DFT. rev-vdW-DF2 made the structures and vibrations, from starts that learned potentials proposed, and r²SCAN+rVV10, optB88-vdW and RPBE are single points on those structures. optB88-vdW is close kin to rev-vdW-DF2, so their agreement shows little, and RPBE has no dispersion, so it binds large fragments too weakly. A star marks what is adsorbed. Each fragment is alone in its cell on a clean face, where a film that grows is crowded and rough. Energies are electronic, with no zero-point energy unless they say so. Against 9 binding energies of H, O and small molecules on Ru, Rh and Ir, derived from measurements, the mean absolute error was 0.33 eV (29% of the mean size) in rev-vdW-DF2, 0.49 (43%) in r²SCAN+rVV10, 0.33 (29%) in optB88-vdW and 0.29 (25%) in RPBE. In rev-vdW-DF2, all of them were too strong. RPBE's error is mostly that of NH₃ and two alkanes, which it binds too weakly or not at all. In rev-vdW-DF2, 7 differences between them of over 0.2 eV (0.61 on average) were 25% off, and 100% had the right sign. So rev-vdW-DF2 missed our pass mark (0.2 eV and 25%, with differences under 50% off and 85% right in sign). Trends between faces are barely tested. No measured case had a halogen, a precursor or a large ligand, or was on Mo or a compound."], "members": [{"member": "Ir(111)", "rev-vdW-DF2": -0.01, "r²SCAN+rVV10": -0.04, "optB88-vdW": 0.04, "RPBE": 0.04}, {"member": "PtSi(011)", "rev-vdW-DF2": 1.14, "r²SCAN+rVV10": 1.11, "optB88-vdW": 1.2, "RPBE": 1.23}, {"member": "Rh(111)", "rev-vdW-DF2": -0.04, "r²SCAN+rVV10": -0.08, "optB88-vdW": 0.04, "RPBE": 0.02}], "agreement": {"margin": 0.05, "all methods but RPBE": {"on_each_member's_sign": {"agree": 1, "disagree": 0, "too_close_to_tell": 2}, "on_each_pair's_order": {"agree": 2, "disagree": 0, "too_close_to_tell": 1}}, "all methods": {"on_each_member's_sign": {"agree": 1, "disagree": 0, "too_close_to_tell": 2}, "on_each_pair's_order": {"agree": 2, "disagree": 0, "too_close_to_tell": 1}}, "r²SCAN+rVV10 against rev-vdW-DF2": {"on_each_member's_sign": {"agree": 1, "disagree": 0, "too_close_to_tell": 2}, "on_each_pair's_order": {"agree": 2, "disagree": 0, "too_close_to_tell": 1}, "mean_difference": -0.0333, "mean_absolute_difference_as_percent_of_the_mean_size": 8.4, "mean_absolute_difference_in_changes_between_members_as_percent_of_their_mean_size": 0.8}, "optB88-vdW against rev-vdW-DF2": {"on_each_member's_sign": {"agree": 1, "disagree": 0, "too_close_to_tell": 2}, "on_each_pair's_order": {"agree": 2, "disagree": 0, "too_close_to_tell": 1}, "mean_difference": 0.0633, "mean_absolute_difference_as_percent_of_the_mean_size": 16.0, "mean_absolute_difference_in_changes_between_members_as_percent_of_their_mean_size": 2.5}, "RPBE against rev-vdW-DF2": {"on_each_member's_sign": {"agree": 1, "disagree": 0, "too_close_to_tell": 2}, "on_each_pair's_order": {"agree": 2, "disagree": 0, "too_close_to_tell": 1}, "mean_difference": 0.0667, "mean_absolute_difference_as_percent_of_the_mean_size": 16.8, "mean_absolute_difference_in_changes_between_members_as_percent_of_their_mean_size": 3.4}}}, {"quantity": "the barrier, as the rise from the reactants to the highest of them, the top and the products, in eV", "methods_and_checks": ["Plane-wave PAW DFT. rev-vdW-DF2 made the structures and vibrations, from starts that learned potentials proposed, and r²SCAN+rVV10, optB88-vdW and RPBE are single points on those structures. optB88-vdW is close kin to rev-vdW-DF2, so their agreement shows little, and RPBE has no dispersion, so it binds large fragments too weakly. A star marks what is adsorbed. Each fragment is alone in its cell on a clean face, where a film that grows is crowded and rough. Energies are electronic, with no zero-point energy unless they say so. Against 15 barriers of small molecules on Ru, Rh, Ir and NiAl, derived from measurements (three are those of functionals that match molecular beams, one of them RPBE), the mean absolute error was 0.41 eV (46% of the mean size) in rev-vdW-DF2, 0.50 (55%) in r²SCAN+rVV10, 0.35 (39%) in optB88-vdW and 0.16 (18%) in RPBE. On average rev-vdW-DF2 put the 7 from the gas 0.56 eV (77%) too low, the 5 splittings on the surface 0.29 eV (31%) too low and the 3 recombinations 0.28 eV (22%) too high. In rev-vdW-DF2, 29 differences between them of over 0.2 eV (0.87 on average) were 58% off, and 86% had the right sign. So rev-vdW-DF2 missed our pass mark (0.2 eV and 25%, with differences under 50% off and 85% right in sign). RPBE met it. Trends between faces are barely tested. No measured case had a halogen, a precursor or a large ligand, or was on Mo or a silicide."], "members": [{"member": "Ir(111)", "rev-vdW-DF2": 0.48, "r²SCAN+rVV10": 0.45, "optB88-vdW": 0.56, "RPBE": 0.52}, {"member": "PtSi(011)", "rev-vdW-DF2": 2.3, "r²SCAN+rVV10": 2.42, "optB88-vdW": 2.39, "RPBE": 2.48}, {"member": "Rh(111)", "rev-vdW-DF2": 0.51, "r²SCAN+rVV10": 0.5, "optB88-vdW": 0.58, "RPBE": 0.56}], "agreement": {"margin": 0.05, "all methods but RPBE": {"on_each_member's_sign": {"agree": 3, "disagree": 0}, "on_each_pair's_order": {"agree": 2, "disagree": 0, "too_close_to_tell": 1}}, "all methods": {"on_each_member's_sign": {"agree": 3, "disagree": 0}, "on_each_pair's_order": {"agree": 2, "disagree": 0, "too_close_to_tell": 1}}, "r²SCAN+rVV10 against rev-vdW-DF2": {"on_each_member's_sign": {"agree": 3, "disagree": 0}, "on_each_pair's_order": {"agree": 2, "disagree": 0, "too_close_to_tell": 1}, "mean_difference": 0.0267, "mean_absolute_difference_as_percent_of_the_mean_size": 4.9, "mean_absolute_difference_in_changes_between_members_as_percent_of_their_mean_size": 8.2}, "optB88-vdW against rev-vdW-DF2": {"on_each_member's_sign": {"agree": 3, "disagree": 0}, "on_each_pair's_order": {"agree": 2, "disagree": 0, "too_close_to_tell": 1}, "mean_difference": 0.08, "mean_absolute_difference_as_percent_of_the_mean_size": 7.3, "mean_absolute_difference_in_changes_between_members_as_percent_of_their_mean_size": 1.1}, "RPBE against rev-vdW-DF2": {"on_each_member's_sign": {"agree": 3, "disagree": 0}, "on_each_pair's_order": {"agree": 2, "disagree": 0, "too_close_to_tell": 1}, "mean_difference": 0.09, "mean_absolute_difference_as_percent_of_the_mean_size": 8.2, "mean_absolute_difference_in_changes_between_members_as_percent_of_their_mean_size": 7.7}}}]}